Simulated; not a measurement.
{"molecule": "Pt(PF3)4", "what": "The cross section and rate for the ionisation of tetrakis(trifluorophosphine)platinum by electrons, with its polarisability, in the gas", "formula": "F12P4Pt", "ligands": {"PF3": "trifluorophosphine"}, "about": "Each species is calculated as one molecule in vacuum, in its lowest form found. Molecules are chosen to fill series, and some have never been made.", "series": ["The ions of M(PF3)4, in the gas", "The ions of Pt(PF3)ₙ, in the gas"], "method": {"structure": "The lowest form found of the neutral, a singlet, from starts that the learned potential OrbMol-v2 proposed. It was relaxed in ωB97X-D3(BJ), in PySCF.", "cross_section": "The binary-encounter-Bethe (BEB) model of Kim and Rudd (Phys. Rev. A 50, 3954), a formula with no fitted constant, on the binding and kinetic energies of Hartree–Fock orbitals from PySCF 2.15.1. Those are in def2-TZVP. The level with the largest share (98%) of the orbital that ωB97X-D3(BJ)'s ion lacks is moved to ωB97M-V's vertical ionisation energy, as is any that lies above that, and the others keep Hartree–Fock's energies, which are often too deep. The rates depend strongly on those levels, so they're rougher than the peak. It's the total over all the ions that a collision gives, but leaves out excitation followed by autoionisation. Orbitals of like energies are listed together. Atoms beyond Ne have that basis uncontracted, and SBKJC core potentials, after Huo and Kim (Chem. Phys. Lett. 319, 576). Ionisation from those cores is left out.", "on_G₀W₀'s_levels": "The same sum, on ωB97X-D3(BJ)'s orbitals in that basis, with their binding energies from PySCF's G₀W₀ (density-fitted, by analytic continuation), and with no level moved. Each estimates a band of the photoelectron spectrum, without spin–orbit coupling, though beyond about 20 eV a real band often breaks up into satellites. Levels that DFT puts deeper than 40 eV only keep DFT's energies, and are marked so. A level's make-up is Löwdin's, in the free atoms' orbitals.", "dipole_and_polarisability": "ωB97M-V without its VV10 term, in PySCF, with all electrons in x2c-TZVPPall and diffuse functions. The polarisability is the electronic part alone, from the dipole in small static fields."}, "checks_against_measurements": ["On 1 measured peak cross section of a transition metal's compound, BEB on Hartree–Fock's levels is off by 0.30 Å² (2.0%), but that is too few to judge. BEB on G₀W₀'s levels is off by 9.7%.", "The rates, and the cross sections away from the peak, aren't checked.", "On 23 measured first photoelectron bands of transition metals' compounds (mostly closed shells), G₀W₀ is off by a mean of 0.25 eV (2.6%) and at most 0.7 eV, which passes the limit of 5% that was set beforehand. Their deeper levels aren't checked.", "On 16 measured polarisabilities (of hydrides, halides, three metallocenes and OsO4), ωB97M-V is off by a mean of 0.31 Å³ (3.6%), which passes the limit of 6% that was set beforehand, as do its trends. It had no case like this one, so this counts as unchecked."], "vertical_ionisation_energy_eV": {"ωB97M-V": 9.73, "PBE0-D3(BJ)": 9.64, "r²SCAN-D4": 9.47, "B2GP-PLYP-D3(BJ)": 9.91}, "Hartree–Fock_orbitals_[binding_eV,kinetic_eV,electrons]": [[10.5, 46.6, 6, "moved to the ionisation energy"], [14.1, 59.7, 4], [16.7, 55.0, 6], [17.5, 51.9, 2], [18.8, 90.6, 14], [19.2, 87.6, 10], [20.3, 81.7, 16], [21.6, 67.8, 6], [22.2, 59.6, 2], [22.2, 75.0, 16], [25.8, 61.9, 8], [45.2, 104.7, 16], [46.6, 92.5, 8], [72.8, 63.8, 6], [122.8, 49.0, 2], [717.3, 1013.4, 24]], "BEB_cross_section_Å²": {"10 eV": 0.0847, "12 eV": 0.769, "15 eV": 1.79, "20 eV": 3.91, "30 eV": 10.9, "50 eV": 19.1, "70 eV": 22.6, "100 eV": 24.2, "200 eV": 22.1, "500 eV": 14.5, "1000 eV": 9.23}, "its_peak": {"eV": 110, "Å²": 24.3}, "BEB_rate_coefficient_for_Maxwellian_electrons_m³_per_s": {"kT = 2 eV": {"value": 3.5e-16, "with_the_methods'_highest_and_lowest_ionisation_energies": [3.1e-16, 4.1e-16]}, "kT = 3 eV": {"value": 2.6e-15, "with_the_methods'_highest_and_lowest_ionisation_energies": [2.4e-15, 2.9e-15]}, "kT = 5 eV": {"value": 1.8e-14, "with_the_methods'_highest_and_lowest_ionisation_energies": [1.7e-14, 1.9e-14]}, "kT = 10 eV": {"value": 1.1e-13, "with_the_methods'_highest_and_lowest_ionisation_energies": [1.1e-13, 1.1e-13]}}, "on_G₀W₀'s_levels": {"G₀W₀_levels_[binding_eV,kinetic_eV,electrons,make-up]": [[9.6, 50.6, 6, "32% Pt 5d, 25% P 3p"], [12.1, 62.0, 4, "87% Pt 5d"], [14.6, 63.7, 6, "46% Pt 5d, 37% F 2p"], [15.4, 63.6, 2, "64% F 2p"], [16.2, 92.5, 12, "99% F 2p"], [16.6, 87.3, 12, "94% F 2p"], [17.7, 81.8, 16, "98% F 2p"], [18.8, 61.9, 6, "69% F 2p"], [19.4, 52.5, 2, "58% F 2p, 28% P 3p"], [19.7, 75.7, 16, "82% F 2p"], [22.8, 62.9, 6, "56% F 2p, 25% P 3s"], [22.9, 55.7, 2, "48% F 2p, 27% P 3s"], [38.5, 105.3, 16, "88% F 2s"], [40.0, 89.9, 8, "75% F 2s"], [65.2, 64.4, 6, "99% Pt 5p", "DFT's"], [111.1, 50.2, 2, "96% Pt 5s", "DFT's"], [675.4, 1012.8, 24, "100% F 1s", "DFT's"]], "BEB_cross_section_Å²": {"10 eV": 0.124, "12 eV": 0.794, "15 eV": 2.08, "20 eV": 5.83, "30 eV": 14.8, "50 eV": 24.1, "70 eV": 27.8, "100 eV": 29.2, "200 eV": 26.1, "500 eV": 17.0, "1000 eV": 10.7}, "its_peak": {"eV": 104, "Å²": 29.2}, "BEB_rate_coefficient_for_Maxwellian_electrons_m³_per_s": {"kT = 2 eV": 4.1e-16, "kT = 3 eV": 3.3e-15, "kT = 5 eV": 2.4e-14, "kT = 10 eV": 1.5e-13}, "agreement": "Its first level, at 9.59 eV, is 2% below ωB97M-V's vertical ionisation energy without its spin–orbit shift. Its peak is 21% above that on Hartree–Fock's levels, and its rate at kT = 3 eV is 27% above theirs."}, "in_ωB97M-V": {"dipole_moment_D": 0.01, "mean_polarisability_Å³": 19.6}, "atoms_in_ωB97X-D3(BJ)_Å": "Pt 0.000 0.000 0.000; F 0.508 -2.424 2.156; P 1.093 -1.726 0.889; F 2.554 -1.525 1.400; F 1.334 -3.001 0.022; F -2.057 1.705 1.914; P -1.874 0.355 1.153; F -2.241 -0.613 2.321; F -3.244 0.333 0.406; F -0.004 -1.806 -2.741; P -0.491 -0.457 -2.125; F 0.020 0.499 -3.248; F -1.987 -0.538 -2.565; F 2.731 1.707 0.649; P 1.280 1.822 0.085; F 1.613 2.579 -1.238; F 0.807 3.045 0.931", "run_times": ["ωB97X-D3(BJ) relaxations of a neutral species, with its vibrations, and its single points in four functionals and with spin–orbit coupling, and its ions at that structure, its Hartree–Fock orbitals and its dipole in small fields, in PySCF (17 atoms): 2,782 s on 32 vCPUs (AMD EPYC).", "ωB97X-D3(BJ) single points of a neutral and its cation, with the neutral's Hartree–Fock orbitals and G0W0 levels, in PySCF (17 atoms): 1,483 s on 32 vCPUs (AMD EPYC)."]}